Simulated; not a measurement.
{"formula": "Nb3Br8", "space_group": "P-3m1", "property": "refractive index and optical absorption", "method": {"name": "r²SCAN+rVV10 by independent particles, moved to HSE06's gap, without excitons, local fields, phonons or spin–orbit coupling", "program": "dft", "known_error": "We have no test on magnets, and in our tests on 54 other crystals with direct gaps over 1.2 eV, it missed the refractive index measured below the gap by 3% on average."}, "notes": ["In a magnet one shift for all transitions is crude, and those within an ion's own shell, which colour many such crystals, are missing. Local fields would lower the index and the absorption most for light polarised perpendicular to its layers. In our tests on four layered semiconductors, that index less the one within the layers was 0.2 to 0.6 too high, so a large birefringence may be half the real one, and a small one many times too small or of the wrong sign.", "The onsets share the error of HSE06's gap. We have no test on such magnets, and in our tests on 44 magnetic insulators of 3d metals HSE06 missed the measured gap by 0.7 eV on average.", "The remaining notes are on the crystal's structure and ground state.", "r²SCAN+rVV10 can choose the wrong magnetic order, or give one to a crystal that really has none."], "caution": "Some of these results are doubtful; see the notes after them.", "values": {"refractive_index_at_long_wavelengths": 2.7, "electronic_permittivity": 7.29, "refractive_index_at_589_nm": 2.39, "refractive_index_at_589_nm_by_polarisation": {"across c": 2.38, "along c": 2.43}, "birefringence_at_long_wavelengths": 0.54, "birefringence_at_589_nm": 0.049, "abbe_number": null, "onset_of_direct_absorption_at_1_per_μm_eV": 1.25, "onset_above_band_gap_eV": 0.1, "onset_of_direct_absorption_at_10_per_μm_eV": 1.5, "direct_absorption_at_589_nm_per_μm": 5.0, "efficiency_of_an_ideal_solar_cell_0.5_μm_thick_by_direct_absorption_percent": 25.6}, "structure": {"cell": {"a": 7.09, "c": 13.031}, "sites": [["Nb", "6i", 0.4679, 0.5321, 0.246], ["Br", "2d", "1/3", "2/3", 0.0942], ["Br", "2d", "1/3", "2/3", 0.646], ["Br", "6i", 0.1633, 0.8367, 0.8637], ["Br", "6i", 0.1673, 0.8327, 0.381]], "relaxed_in": "r²SCAN+rVV10", "starting_structure": "a calculated one from the Materials Cloud three-dimensional crystals database, as copied in the data set Massive Atomic Diversity"}, "ground_state": {"method": "r²SCAN+rVV10", "program": "dft", "energy_above_hull_meV_per_atom": 0, "magnetic_order": "antiferromagnetic", "kind_of_order_is_decided_in_this_method": false}, "notes_on_the_results": {"notes": ["Every transition is moved up by 0.58 eV, which makes the least direct gap 1.25 eV, as in HSE06. The band gap in HSE06 is 1.15 eV, and without phonons nothing is absorbed between the two.", "The transition across r²SCAN+rVV10's least direct gap, at K, is forbidden or nearly so: its Kane energy 2|p|²/m is under 0.01 eV. The first transition at that point whose mean Kane energy is 1 eV or more lies 2.23 eV higher.", "Up to 8 eV, the mean ε₂, smoothed, has 5 peaks, of which the lowest in energy and the most prominent are 6.7 at 1.6 eV, 7.8 at 3.6 eV, 9.0 at 4.2 eV and 7.9 at 6.8 eV.", "Light of 589 nm lies above the direct gap, so the index there is the real part of a complex one, which we haven't tested and which can change fast with the wavelength. The mean index rises by 0.3761 from 656 to 486 nm, for an Abbe number of 3.7, which doesn't count, since the crystal absorbs at or near those wavelengths.", "Sunlight (AM1.5G) offers 42.5 mA/cm² above the band gap of 1.15 eV, of which a film 500 nm thick on a mirror, with no reflection at its front, absorbs 32.8 by direct transitions. With only the radiative loss of a perfect absorber with that gap, a film's efficiency would be 25.6%.", "The remaining notes are on the crystal's structure and ground state.", "The magnetic order is undecided, since the lowest states are too close to rank with confidence.", "The gap depends on the order: in r²SCAN+rVV10 and on the same k-points, another state, with a net moment of 1.0 μB per formula unit, has a gap that is 0.15 eV narrower.", "Where a spin is spread over several atoms, as here, the gap in r²SCAN+rVV10 was typically about half of HSE06's in our tests."]}, "run_times": {"this_property": ["HSE06 single point with band energies (22 atoms, 18 k-points, bands at 3 k-points, spin-polarised): 2.1 min on 16 vCPUs (AMD EPYC).", "r²SCAN+rVV10 single point with independent-particle optics, 2 runs (22 atoms, 81 k-points, spin-polarised): 64 s (1 k-point for the optics, 63 empty bands) and 16 min (133 empty bands) on 16 vCPUs (AMD EPYC).", "Together these used 5.0 vCPU-hours."]}}